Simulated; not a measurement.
{"formula": "HfW2O8", "space_group": "P2_13", "property": "dielectric response", "method": {"name": "r²SCAN perturbation theory, at 0 K", "program": "dft", "known_error": "In our tests against measurements, in r²SCAN, electronic permittivities under 5, in transition metals' compounds, were typically 10% off (4 crystals), and static ones under 20 were 4% off (85, mostly measured at room temperature)."}, "notes": ["The indices and the reflectance, at normal incidence, hold well below the gap and above the vibrations, and the polarisability is by Clausius and Mossotti's relation.", "Tensors have x along a and y in the plane of a and b, and a Born tensor is that of the atom at its site's listed position, with a row for each direction of the field. An element's sites are numbered in the structure's order.", "The listed frequencies are harmonic, at Γ and transverse, with each degenerate set given once. Stability away from Γ wasn't calculated.", "The static permittivity is for a cell that keeps its shape, so it leaves out any part from a piezoelectric strain.", "The values leave out spin–orbit coupling.", "The remaining notes are on the crystal's structure and ground state.", "In a wide-gap oxide of Ti, V, Nb, Ta, Mo or W, the gap in r²SCAN is typically 0 to 15% below the measured edge of absorption, by our tests."], "values": {"static_permittivity": 10.3, "electronic_permittivity": 3.31, "ionic_permittivity": 7.01, "refractive_index": 1.82, "principal_refractive_indices": [1.819, 1.819, 1.819], "birefringence": 0.0, "reflectance_below_the_gap": 0.084, "electronic_polarisability_Å3_per_formula_unit": 20.0, "static_permittivity_tensor": [[10.3, 0, 0], [0, 10.3, 0], [0, 0, 10.3]], "electronic_permittivity_tensor": [[3.31, 0, 0], [0, 3.31, 0], [0, 0, 3.31]], "born_charges_e": [{"site": "Hf", "mean": 7.03, "tensor": [[7.03, -0.07, -0.4], [-0.4, 7.03, -0.07], [-0.07, -0.4, 7.03]]}, {"site": "W1", "mean": 5.05, "tensor": [[5.05, -0.14, -0.04], [-0.04, 5.05, -0.14], [-0.14, -0.04, 5.05]]}, {"site": "W2", "mean": 4.45, "tensor": [[4.45, -0.31, -0.47], [-0.47, 4.45, -0.31], [-0.31, -0.47, 4.45]]}, {"site": "O1", "mean": -1.22, "tensor": [[-1.22, -0.51, -0.5], [-0.5, -1.22, -0.51], [-0.51, -0.5, -1.22]]}, {"site": "O2", "mean": -1.53, "tensor": [[-1.53, -0.98, -0.96], [-0.96, -1.53, -0.98], [-0.98, -0.96, -1.53]]}, {"site": "O3", "mean": -2.2, "tensor": [[-4.6, 0.97, 0.95], [0.97, -1.0, -0.16], [0.87, -0.14, -0.98]]}, {"site": "O4", "mean": -2.4, "tensor": [[-3.95, 1.4, -1.4], [1.42, -1.63, 0.9], [-1.43, 0.92, -1.61]]}], "infrared_active_frequencies_cm-1": [39, 64, 68, 75, 93, 103, 129, 165, 169, 175, 180, 196, 219, 239, 287, 295, 299, 306, 321, 335, 341, 362, 384, 393, 757, 771, 812, 878, 915, 1010, 1025, 1038], "permittivity_that_each_adds": [0.97, 0.07, 0.0, 0.47, 0.22, 0.26, 0.01, 0.7, 0.04, 1.25, 0.04, 0.0, 0.07, 0.6, 0.08, 0.02, 0.0, 0.02, 0.22, 0.06, 0.01, 0.28, 0.0, 0.07, 0.86, 0.33, 0.22, 0.07, 0.07, 0.01, 0.0, 0.0], "other_optical_frequencies_cm-1": [40, 55, 72, 97, 120, 142, 170, 209, 214, 218, 286, 287, 310, 331, 351, 389, 760, 811, 872, 941, 1037, 1042], "highest_polar_longitudinal_frequency_cm-1": 1038}, "structure": {"cell": {"a": 9.171}, "sites": [["Hf", "4a", 0.2515, 0.2515, 0.2515], ["W", "4a", 0.5912, 0.5912, 0.5912], ["W", "4a", 0.8509, 0.8509, 0.8509], ["O", "4a", 0.4834, 0.4834, 0.4834], ["O", "4a", 0.7418, 0.7418, 0.7418], ["O", "12b", 0.038, 0.8069, 0.8179], ["O", "12b", 0.0446, 0.3028, 0.1879]], "relaxed_in": "r²SCAN", "starting_structure": "a calculated one from the Materials Project"}, "ground_state": {"method": "r²SCAN", "program": "dft", "energy_above_hull_meV_per_atom": 40, "magnetic_order": "none"}, "notes_on_the_results": {"notes": ["Of the 7.01 that the ions add to the mean permittivity, 1.25 comes from the vibration at 175 cm⁻¹ (kinetic energy 43% Hf, 31% W and 27% O), 0.97 from that at 39 cm⁻¹ (48% W, 28% Hf and 24% O) and 0.86 from that at 757 cm⁻¹ (90% O). The polar vibrations' mean frequency, weighted by what each adds and taken over inverse squares, is 88 cm⁻¹.", "The lowest optical vibration's kinetic energy is 48% W, 28% Hf and 24% O, and the highest one's 100% O."]}, "run_times": {"this_property": ["r²SCAN DFPT Γ-point phonons, permittivity and Born charges with their ground state (44 atoms, 3×3×3 k-mesh): 41 min on 16 vCPUs (AMD EPYC)."]}}